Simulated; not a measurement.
{"formula": "Be2Sn2AsP3", "space_group": "C2", "property": "phonon spectrum", "method": {"name": "harmonic phonons by finite displacements in r²SCAN", "program": "The DFT code for the forces and phonopy 4.13 for the interpolation, with our own scripts for the force constants and sums", "known_error": "In our tests of r²SCAN on insulators without moments, the highest optical frequency at Γ, without any longitudinal shift, was typically 1.3% from the measured one (91 crystals) and the entropy at 298 K 1.2% (62), with nine in ten within about 6 and 4%, but one soft polar mode was 30% too low."}, "notes": ["The force constants are from frozen waves at 6 distinct wavevectors, on a superlattice that is at least 10 Å across.", "The LO–TO splitting is from Born charges and ε∞ found by perturbation theory with r²SCAN.", "The optical frequencies at Γ are without the shift of the longitudinal modes.", "The sums over the modes are given whether or not the crystal survives to each temperature, and leave out anharmonicity and thermal expansion.", "An instability between the calculated wavevectors could be missed, as could a weak one to a uniform strain.", "The Debye temperature is that of a Debye spectrum with the same mean frequency, and can lie far from the usual one, which rests on the sound waves.", "The dispersion's lines are in the reciprocal axes of the conventional cell, and run from Γ up to the wave that doubles the primitive cell. A point with * is interpolated, which is least sure for the lowest branches, and can make a real mode imaginary. At ζ = 0 the longitudinal modes have their shift for that direction.", "Wavevectors q are in the reciprocal axes of the conventional cell.", "The values leave out spin–orbit coupling."], "structure": {"cell": {"a": 12.241, "b": 5.459, "c": 5.459, "beta": 116.31}, "sites": [["Be", "4c", 0.1285, 0, 0.3872], ["Sn", "4c", 0.1259, 0.5118, 0.872], ["As", "2a", 0, 0.2001, 0], ["P", "2b", 0, 0.8081, 0.5], ["P", "4c", 0.2499, 0.2562, 0.7005]], "relaxed_in": "r²SCAN", "starting_structure": "a calculated one from the Open Quantum Materials Database"}, "values": {"has_imaginary_modes": false, "highest_frequency_cm-1": 581, "optical_frequencies_at_gamma_cm-1": [99, 100, 131, 143, 184, 204, 227, 232, 290, 306, 309, 331, 332, 339, 347, 471, 473, 519, 526, 550, 562], "highest_longitudinal_frequency_at_gamma_cm-1": 581, "frequencies_at_zone_boundary_cm-1": {"q = (1/2, 1/2, 1/2)": [69, 74, 76, 83, 101, 110, 144, 181, 211, 228, 250, 257, 312, 325, 332, 333, 339, 347, 491, 500, 512, 516, 556, 563], "q = (1, 0, 0)": [72, 77, 84, 93, 104, 106, 133, 180, 207, 207, 238, 260, 317, 327, 334, 336, 338, 342, 481, 505, 512, 524, 563, 567], "q = (0, 0, 1/2)": [74, 89, 101, 109, 111, 122, 148, 184, 205, 215, 226, 275, 302, 315, 331, 340, 343, 349, 481, 488, 512, 523, 530, 553], "q = (1/2, 1/2, 0)": [76, 88, 97, 109, 113, 118, 148, 191, 209, 223, 232, 259, 302, 306, 329, 341, 343, 350, 481, 496, 510, 523, 536, 547], "q = (1, 0, 1/2)": [78, 87, 94, 106, 111, 124, 148, 200, 216, 218, 232, 252, 289, 320, 324, 339, 347, 348, 479, 494, 519, 525, 538, 539]}, "dispersion_cm-1": {"(ζ, 0, 0)": {"ζ = 0": [0, 0, 0, 99, 100, 131, 147, 188, 204, 227, 233, 290, 306, 309, 331, 332, 340, 351, 471, 473, 520, 526, 550, 580], "ζ = 1/4*": [24, 26, 41, 97, 99, 128, 146, 185, 200, 230, 233, 286, 307, 311, 329, 331, 343, 351, 472, 478, 520, 526, 551, 579], "ζ = 1/2*": [48, 50, 75, 92, 97, 119, 142, 182, 192, 233, 236, 273, 311, 318, 329, 330, 344, 349, 475, 487, 519, 525, 554, 576], "ζ = 3/4*": [65, 69, 87, 92, 98, 111, 137, 183, 188, 226, 238, 262, 315, 326, 330, 332, 341, 346, 479, 498, 516, 524, 558, 571], "ζ = 1": [72, 77, 84, 93, 104, 106, 133, 180, 207, 207, 238, 260, 317, 327, 334, 336, 338, 342, 481, 505, 512, 524, 563, 567]}, "(0, ζ, 0)": {"ζ = 0": [0, 0, 0, 99, 100, 131, 143, 184, 210, 228, 232, 290, 306, 310, 331, 335, 339, 347, 473, 474, 519, 535, 554, 562], "ζ = 1/4*": [47, 58, 73, 102, 109, 124, 140, 183, 205, 232, 233, 279, 304, 311, 323, 341, 342, 347, 477, 481, 517, 526, 548, 555], "ζ = 1/2*": [75, 88, 94, 104, 118, 129, 141, 184, 209, 232, 236, 253, 302, 305, 330, 341, 343, 351, 482, 494, 513, 517, 541, 545], "ζ = 3/4*": [79, 86, 89, 103, 104, 117, 137, 182, 214, 219, 238, 248, 308, 316, 334, 338, 342, 347, 483, 508, 509, 521, 552, 553], "ζ = 1": [72, 77, 84, 93, 104, 106, 133, 180, 207, 207, 238, 260, 317, 327, 334, 336, 338, 342, 481, 505, 512, 524, 563, 567]}, "(0, 0, ζ)": {"ζ = 0": [0, 0, 0, 99, 100, 131, 146, 184, 204, 227, 232, 292, 307, 309, 331, 332, 339, 351, 471, 473, 526, 534, 550, 563], "ζ = 1/8*": [24, 30, 43, 99, 103, 126, 146, 184, 204, 225, 233, 289, 304, 316, 327, 332, 342, 350, 471, 476, 525, 533, 547, 562], "ζ = 1/4*": [48, 55, 82, 99, 108, 120, 143, 183, 204, 222, 231, 282, 302, 319, 328, 335, 344, 347, 475, 482, 520, 530, 540, 558], "ζ = 3/8*": [67, 78, 98, 106, 117, 118, 142, 183, 205, 218, 228, 277, 302, 316, 331, 340, 341, 348, 479, 486, 514, 526, 532, 555], "ζ = 1/2": [74, 89, 101, 109, 111, 122, 148, 184, 205, 215, 226, 275, 302, 315, 331, 340, 343, 349, 481, 488, 512, 523, 530, 553]}}, "density_of_states": {"bin_width_cm-1": 40, "percent_of_modes": [0, 7, 16, 6, 5, 11, 5, 7, 19, 0, 0, 1, 12, 11, 1]}, "mean_frequency_cm-1": 288, "mean_frequency_by_element_cm-1": {"Be": 475, "Sn": 142, "As": 180, "P": 296}, "debye_temperature_of_the_mean_frequency_K": 552, "widest_gap_cm-1": 119, "branch_groups": [{"branches": 7, "range_cm-1": [0, 148], "kinetic_energy_percent": {"Sn": 63, "As": 21, "P": 13}}, {"branches": 11, "range_cm-1": [170, 352], "kinetic_energy_percent": {"P": 66, "Sn": 14, "As": 13}}, {"branches": 6, "range_cm-1": [471, 581], "kinetic_energy_percent": {"Be": 86, "P": 13}}], "zero_point_energy_meV_per_atom": 53.5, "vibrational_free_energy_meV_per_atom": {"50 K": 53, "100 K": 51, "200 K": 39, "298 K": 18, "600 K": -84, "1000 K": -276}, "vibrational_entropy_J_per_K_mol_atoms": {"50 K": 2.1, "100 K": 6.9, "200 K": 16.3, "298 K": 24.0, "600 K": 39.7, "1000 K": 52.0}, "isochoric_heat_capacity_J_per_K_mol_atoms": {"50 K": 4.3, "100 K": 9.9, "200 K": 17.3, "298 K": 20.7, "600 K": 23.7, "1000 K": 24.5}, "isochoric_specific_heat_at_298_K_J_per_g_K": 0.391, "mean_on_site_force_constant_N_per_m": {"Be": 127, "Sn": 194, "As": 173, "P": 180}, "rms_displacement_along_one_axis_at_298_K_Å": {"Be": 0.093, "Sn": 0.082, "As": 0.081, "P": 0.081}, "rms_displacement_along_one_axis_at_0_K_Å": {"Be": 0.068, "Sn": 0.036, "As": 0.04, "P": 0.048}, "rms_displacement_by_axis_at_298_K_Å": {"Be": {"a": 0.092, "b": 0.094, "c": 0.094}, "Sn": {"a": 0.083, "b": 0.082, "c": 0.082}, "As": {"a": 0.083, "b": 0.08, "c": 0.082}, "P": {"a": 0.08, "b": 0.081, "c": 0.081}}}, "ground_state": {"method": "r²SCAN", "program": "dft", "energy_above_hull_meV_per_atom": 6, "magnetic_order": "none"}, "notes_on_the_results": {"notes": ["The zone's boundary is listed only where a wave doubles the cell. The softest mode there has 66% of its kinetic energy on Sn and 25% on As.", "The remaining notes are on the crystal's structure and ground state.", "At its size, the gap in r²SCAN is typically 20 to 40% too narrow, by our tests, and can be under half the real one."]}, "run_times": {"this_property": ["r²SCAN single point, 27 runs (8 atoms, 128 k-points): 14 to 18 s each on 4 vCPUs (AMD EPYC), summing to 7.2 min.", "r²SCAN single point, 87 runs (16 atoms, 64 k-points): 7 to 17 s each on 16 vCPUs (AMD EPYC), summing to 17 min.", "r²SCAN DFPT permittivity and Born charges with their ground state (8 atoms, 128 k-points, 432-point k-mesh for the density and further k-points of its own for the field's response): 44 s on 16 vCPUs (AMD EPYC).", "phonopy, phonon spectrum and thermal properties from given force constants (8 atoms): 4 s on 4 vCPUs (Intel Xeon).", "phonopy, phonon density of states from given force constants (8 atoms): 2 s on 4 vCPUs (Intel Xeon).", "phonopy, phonon dispersion from given force constants (8 atoms): 2 s on 4 vCPUs (Intel Xeon).", "Together these used 5.2 vCPU-hours."]}}